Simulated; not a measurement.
{"material": "amorphous SiO₂/largely crystalline HfO₂ with an oxide layer of 75% Pr and 25% Ba", "family": "dipole layers between amorphous silica and largely crystalline hafnia", "design": {"dopant": "Ba", "codopant": "Pr", "share": 75}, "added_cations_1e14_per_cm2": {"Ba": 1.81, "Pr": 5.44}, "method": "Learned potentials made this structure. NEP89 quenched the two films, and PET-MAD relaxed them, and then, with every mass set to 25 u, melted the middle of the stack at 5000 K, held it at 3200 K for 4.5 ps, cooled it to 1400 K in 9 ps and then to 100 K, and relaxed it. r²SCAN in our DFT code at 500 eV (PAW, Γ point, dipole correction) then relaxed it for up to 12 steps, towards 0.12 eV/Å. Atoms tagged 0 stayed where the potentials put them, and those tagged 2 moved as one body. The undoped stacks' and crystalline oxides' values were calculated beforehand in our DFT code, with the same PAW files. A threshold shift is the vacuum step of a blank, which is the same stack with a layer of HfO₂, less this stack's. The learned potential is poor for open 4f shells, so it melted La in place of Pr, and only the DFT relaxation tells the two apart. There Pr is trivalent, with its 4f electrons held in the core, so their levels are left out of the gap.", "check_against_measurements": "This method missed its check: for six elements, differences between mean shifts were 0.32 V off, where 0.25 was allowed and predicting no change gives 0.44. That supports a large change's direction, and not its size. The other quantities are unchecked. No measured shift was compared for Ba. No measured shift was compared for Pr.", "limits": "There is no silicon channel, gate metal or fixed charge, and the layer was put at the interface by hand. The potentials have no explicit long-range electrostatics. PET-MAD's energies favour large dipoles more than r²SCAN's do, so it probably exaggerates differences between layers. The slab's free faces can set its gap. The melt's height is fixed by an assumed volume for each oxide, which the added thickness mostly repeats.", "note": "This is one small glass. Its step scatters from glass to glass by 0.6 to 1.2 V, depending on the layer, so only the mean of many is a prediction. A state's shares are as our DFT code divides it among the atoms, and another division would give other shares.", "caution": "Some of these results are doubtful; see the notes after them.", "zero_of_the_shifts": "The blank only adds HfO₂ to HfO₂, which should shift nothing, yet its vacuum step lies 0.26 ± 0.05 V from that of the stack with no layer, for an unknown cause. So the zero of these shifts is unsure by about that much, and those from the blank were mostly more negative than the measured ones.", "threshold_shift_of_all_cells_V": {"mean": -0.905, "standard_error": 0.081, "cells": 128, "mean_from_the_stack_with_no_layer": -0.641}, "r2SCAN": {"vacuum_step_hafnia_less_silica_eV": 0.012, "slab_gap_eV": 3.877, "highest_filled_state_shares": {"O": 0.96, "Si": 0.0, "Hf": 0.03, "Ba": 0.0, "Pr": 0.01}, "lowest_empty_state_shares": {"O": 0.68, "Si": 0.29, "Hf": 0.0, "Ba": 0.02, "Pr": 0.01}, "threshold_shift_V": -1.873, "largest_force_left_eV_per_angstrom": 0.103, "dopants": {"Ba": {"effective_coordination_number": 3.56, "oxygen_bond_angstrom": 2.562, "share_of_its_oxygens_on_Si": 0.86, "share_of_its_oxygens_on_Hf": 0.29}, "Pr": {"effective_coordination_number": 5.72, "oxygen_bond_angstrom": 2.457, "share_of_its_oxygens_on_Si": 0.38, "share_of_its_oxygens_on_Hf": 0.66}}, "Si_O_Si_bridges": 41, "oxygens_on_one_Si": 14, "O_O_bonds": 0}, "structure_from_the_learned_potentials": {"cell_angstrom": [10.5, 10.5, 29.0], "elements": "O O O O Si O Si O O O O O Si O O Si Si Si O Si Si O O O Si O Si O O Si O O O Si O O O O O Si Si O O Si O O O O O Si Si O O O O O O Si Si O Si O O O Si Si O O Si O O Si O Hf Hf O O O O O O O O O O O O Hf O O Hf Hf O O O Hf Hf O O Hf O Hf Hf O Hf Hf Hf Hf O O Hf O Hf O O O O O O O O O O Hf O O O O Hf Hf Hf Hf O O O O Hf O Hf O O Hf O O O Ba O Pr O Pr O Ba Pr Pr O O O O O Pr O O Pr", "tags": "0100111100100001010001101111000100100000111011001000101111110001101011012121122222111221122212221112111211211122221211112111212221121222222121111111111111111111111", "positions_angstrom": [[7.958, 3.794, 7.494], [6.134, 8.476, 9.86], [5.118, 6.359, 5.194], [9.864, 5.05, 5.943], [2.929, 9.584, 9.506], [1.188, 2.873, 9.841], [2.698, 5.38, 12.106], [4.974, 5.854, 17.669], [9.252, 0.925, 7.646], [0.346, 1.408, 5.513], [3.892, 4.538, 11.382], [6.62, 9.999, 7.508], [1.799, 3.466, 8.457], [5.679, 4.941, 7.283], [5.818, 0.955, 5.335], [0.027, 6.297, 11.679], [1.825, 1.175, 6.19], [4.468, 5.827, 16.043], [1.164, 7.209, 6.401], [4.845, 2.131, 5.886], [5.746, 4.946, 5.65], [5.985, 3.726, 9.554], [3.319, 6.76, 12.703], [1.703, 10.051, 6.196], [2.062, 1.74, 10.779], [4.352, 4.241, 15.672], [6.355, 6.924, 10.336], [5.077, 6.078, 9.753], [5.318, 7.782, 7.524], [0.31, 5.913, 6.975], [3.46, 8.271, 5.849], [1.498, 5.804, 11.086], [8.858, 8.914, 8.675], [5.643, 9.071, 8.457], [2.322, 9.182, 13.374], [2.117, 8.838, 8.274], [7.311, 4.863, 5.186], [4.976, 3.59, 5.134], [1.847, 2.175, 7.478], [2.095, 8.552, 6.676], [9.101, 7.389, 9.214], [6.569, 6.768, 11.896], [7.955, 9.46, 11.982], [9.296, 1.217, 6.016], [4.844, 0.892, 15.597], [3.34, 4.008, 8.862], [4.357, 10.012, 8.775], [9.771, 6.56, 8.001], [7.751, 6.54, 9.52], [6.4, 3.652, 7.967], [5.002, 7.804, 5.924], [8.697, 2.614, 5.44], [10.052, 7.468, 10.545], [8.28, 0.032, 5.467], [9.512, 0.395, 10.371], [7.316, 0.443, 9.64], [4.852, 8.966, 13.126], [8.737, 0.011, 8.912], [7.938, 0.335, 11.196], [4.762, 9.622, 17.779], [6.719, 10.214, 5.871], [3.318, 1.574, 5.612], [5.481, 2.404, 7.396], [7.565, 1.647, 11.994], [1.461, 2.793, 13.545], [8.514, 4.124, 5.998], [1.897, 0.271, 10.009], [6.064, 8.851, 5.246], [4.509, 4.555, 9.868], [3.585, 1.922, 11.069], [1.253, 4.799, 7.708], [3.462, 8.4, 12.506], [6.299, 2.425, 22.042], [9.362, 9.282, 16.075], [7.764, 2.422, 23.435], [2.014, 9.718, 19.014], [0.225, 7.13, 13.053], [1.046, 5.925, 22.046], [1.046, 9.429, 22.042], [1.049, 2.428, 22.052], [9.022, 9.438, 21.845], [3.81, 7.679, 23.801], [7.377, 0.237, 18.995], [1.945, 4.386, 13.2], [9.988, 9.384, 18.176], [6.616, 4.17, 23.864], [3.773, 9.439, 21.846], [8.689, 9.418, 19.705], [2.301, 0.787, 16.801], [3.808, 4.177, 23.812], [5.186, 7.673, 22.336], [7.769, 5.922, 23.434], [4.708, 2.221, 17.89], [1.371, 7.678, 23.854], [9.024, 2.426, 21.853], [5.18, 0.675, 22.334], [3.416, 2.487, 16.228], [0.088, 2.825, 14.368], [10.177, 0.68, 16.417], [10.43, 0.678, 22.337], [4.663, 0.678, 20.205], [4.295, 5.921, 19.554], [3.965, 9.312, 19.568], [6.622, 7.673, 23.86], [0.769, 0.715, 18.21], [6.204, 0.569, 17.101], [7.769, 9.426, 23.431], [3.896, 2.543, 19.684], [10.01, 0.603, 20.084], [2.831, 4.51, 19.413], [2.518, 5.925, 23.431], [6.296, 9.424, 22.046], [2.517, 2.426, 23.44], [9.056, 4.177, 23.808], [10.268, 4.212, 20.229], [1.365, 0.675, 23.863], [9.564, 9.651, 14.183], [8.09, 7.538, 19.0], [0.25, 5.97, 18.267], [10.361, 7.756, 20.235], [9.056, 0.674, 23.81], [8.894, 7.315, 15.663], [1.962, 2.144, 19.18], [9.208, 5.981, 19.762], [6.613, 0.675, 23.86], [10.118, 2.592, 18.051], [3.807, 0.678, 23.808], [1.368, 4.179, 23.866], [10.434, 7.678, 22.332], [1.108, 4.009, 18.581], [1.049, 7.914, 18.517], [10.432, 4.174, 22.34], [5.116, 7.713, 20.227], [9.023, 5.928, 21.848], [9.061, 7.679, 23.802], [3.776, 5.923, 21.848], [2.518, 9.43, 23.43], [3.774, 2.43, 21.854], [5.181, 4.171, 22.339], [1.149, 1.853, 12.168], [6.297, 5.921, 22.049], [9.444, 2.59, 16.103], [2.875, 7.355, 19.084], [5.175, 4.113, 20.229], [9.306, 4.596, 16.118], [8.859, 3.333, 10.521], [3.191, 8.708, 10.87], [0.551, 6.05, 15.354], [7.381, 9.725, 16.165], [7.497, 5.949, 16.945], [7.599, 2.101, 16.736], [5.083, 1.488, 12.999], [3.182, 9.362, 15.796], [8.255, 2.486, 19.56], [2.745, 2.149, 14.28], [5.81, 6.505, 15.321], [7.913, 4.736, 18.956], [1.8, 3.743, 16.724], [9.496, 5.127, 11.825], [0.16, 9.479, 12.384], [3.139, 6.733, 15.834], [0.955, 8.236, 16.479], [6.968, 8.015, 13.709]]}, "structure_after_r2SCAN": {"cell_angstrom": [10.5, 10.5, 29.0], "elements": "O O O O Si O Si O O O O O Si O O Si Si Si O Si Si O O O Si O Si O O Si O O O Si O O O O O Si Si O O Si O O O O O Si Si O O O O O O Si Si O Si O O O Si Si O O Si O O Si O Hf Hf O O O O O O O O O O O O Hf O O Hf Hf O O O Hf Hf O O Hf O Hf Hf O Hf Hf Hf Hf O O Hf O Hf O O O O O O O O O O Hf O O O O Hf Hf Hf Hf O O O O Hf O Hf O O Hf O O O Ba O Pr O Pr O Ba Pr Pr O O O O O Pr O O Pr", "tags": "0100111100100001010001101111000100100000111011001000101111110001101011012121122222111221122212221112111211211122221211112111212221121222222121111111111111111111111", "positions_angstrom": [[7.958, 3.794, 7.494], [6.134, 8.469, 9.85], [5.118, 6.359, 5.194], [9.864, 5.05, 5.943], [2.939, 9.575, 9.489], [1.142, 2.86, 9.794], [2.751, 5.426, 12.02], [5.067, 5.976, 17.378], [9.252, 0.925, 7.646], [0.346, 1.408, 5.513], [3.94, 4.52, 11.365], [6.62, 9.999, 7.508], [1.799, 3.466, 8.457], [5.679, 4.941, 7.283], [5.818, 0.955, 5.335], [0.145, 6.32, 11.558], [1.825, 1.175, 6.19], [4.518, 5.955, 15.776], [1.164, 7.209, 6.401], [4.845, 2.131, 5.886], [5.746, 4.946, 5.65], [5.99, 3.716, 9.549], [3.383, 6.789, 12.624], [1.703, 10.051, 6.196], [2.051, 1.727, 10.682], [4.367, 4.384, 15.376], [6.355, 6.908, 10.314], [5.077, 6.07, 9.704], [5.318, 7.782, 7.524], [0.31, 5.913, 6.975], [3.46, 8.271, 5.849], [1.611, 5.856, 10.928], [8.858, 8.914, 8.675], [5.643, 9.071, 8.457], [2.376, 9.245, 13.239], [2.117, 8.838, 8.274], [7.311, 4.863, 5.186], [4.976, 3.59, 5.134], [1.847, 2.175, 7.478], [2.095, 8.552, 6.676], [9.096, 7.394, 9.199], [6.576, 6.714, 11.855], [8.011, 9.423, 11.853], [9.296, 1.217, 6.016], [4.875, 1.034, 15.306], [3.337, 4.022, 8.839], [4.357, 10.012, 8.775], [9.771, 6.56, 8.001], [7.754, 6.54, 9.491], [6.4, 3.652, 7.967], [5.002, 7.804, 5.924], [8.697, 2.614, 5.44], [10.111, 7.506, 10.473], [8.28, 0.032, 5.467], [9.558, 0.406, 10.334], [7.343, 0.48, 9.636], [4.895, 9.015, 13.068], [8.746, 0.011, 8.907], [8.0, 0.345, 11.182], [4.832, 9.738, 17.452], [6.719, 10.214, 5.871], [3.318, 1.574, 5.612], [5.481, 2.404, 7.396], [7.644, 1.65, 11.993], [1.457, 2.868, 13.378], [8.514, 4.124, 5.998], [1.861, 0.218, 10.003], [6.064, 8.851, 5.246], [4.516, 4.547, 9.843], [3.587, 1.936, 10.82], [1.253, 4.799, 7.708], [3.529, 8.422, 12.442], [6.365, 2.586, 21.697], [9.427, 9.453, 15.769], [7.83, 2.583, 23.09], [2.087, 9.873, 18.668], [0.378, 7.169, 12.908], [1.112, 6.086, 21.7], [1.113, 9.59, 21.697], [1.115, 2.589, 21.707], [9.088, 9.599, 21.499], [3.876, 7.84, 23.456], [7.451, 0.39, 18.663], [1.911, 4.472, 13.068], [10.054, 9.534, 17.859], [6.682, 4.331, 23.519], [3.839, 9.6, 21.501], [8.753, 9.564, 19.374], [2.321, 0.95, 16.498], [3.875, 4.338, 23.467], [5.252, 7.834, 21.99], [7.835, 6.083, 23.089], [4.76, 2.362, 17.578], [1.438, 7.838, 23.509], [9.091, 2.587, 21.508], [5.246, 0.836, 21.989], [3.457, 2.628, 15.959], [0.054, 2.92, 14.12], [10.172, 0.858, 16.164], [10.496, 0.839, 21.992], [4.732, 0.833, 19.863], [4.352, 6.079, 19.245], [4.027, 9.466, 19.247], [6.688, 7.834, 23.515], [0.814, 0.88, 17.895], [6.251, 0.702, 16.79], [7.835, 9.587, 23.086], [3.954, 2.709, 19.365], [10.059, 0.762, 19.752], [2.899, 4.671, 19.067], [2.585, 6.086, 23.086], [6.362, 9.585, 21.7], [2.583, 2.587, 23.094], [9.122, 4.338, 23.463], [10.349, 4.38, 19.889], [1.431, 0.836, 23.518], [9.721, 9.876, 13.925], [8.169, 7.683, 18.627], [0.324, 6.132, 17.901], [10.419, 7.912, 19.893], [9.122, 0.835, 23.464], [8.895, 7.499, 15.332], [2.026, 2.318, 18.834], [9.285, 6.123, 19.427], [6.679, 0.836, 23.515], [10.164, 2.766, 17.749], [3.873, 0.839, 23.463], [1.434, 4.34, 23.521], [10.5, 7.839, 21.987], [1.172, 4.166, 18.251], [1.119, 8.078, 18.199], [10.499, 4.335, 21.995], [5.188, 7.876, 19.889], [9.089, 6.089, 21.503], [9.127, 7.84, 23.456], [3.842, 6.084, 21.503], [2.584, 9.59, 23.084], [3.84, 2.591, 21.508], [5.247, 4.332, 21.994], [1.17, 1.849, 12.061], [6.363, 6.082, 21.704], [9.421, 2.758, 15.834], [2.943, 7.514, 18.756], [5.239, 4.265, 19.893], [9.299, 4.755, 15.857], [8.859, 3.345, 10.502], [3.236, 8.683, 10.811], [0.626, 6.169, 15.179], [7.415, 9.885, 15.785], [7.537, 6.136, 16.701], [7.596, 2.265, 16.476], [5.098, 1.572, 12.785], [3.229, 9.489, 15.563], [8.342, 2.624, 19.238], [2.782, 2.247, 14.039], [5.856, 6.622, 15.062], [7.975, 4.888, 18.66], [1.807, 3.926, 16.371], [9.617, 5.154, 11.691], [0.3, 9.468, 12.135], [3.194, 6.875, 15.608], [1.005, 8.4, 16.164], [7.043, 8.096, 13.606]]}, "notes_on_the_results": {"known_limit": "Where our DFT code holds a lanthanide's 4f shell in the core, it uses pslibrary's PAW files with an added f projector. That projector was set by agreement with VASP, so a repeat in VASP isn't wholly independent. "}, "run_times": ["melt and quench of 2 cells with the learned potential PET-MAD, 64 runs (163 atoms): 4,009 to 5,451 s each on 4 vCPUs (AMD EPYC).", "r²SCAN relaxation in our DFT code, 128 runs (163 atoms): 138 to 1,197 s each on 16 vCPUs (AMD EPYC, Intel Xeon).", "HSE06 single point in our DFT code, 4 runs (163 atoms): 580 to 788 s each on 16 vCPUs (AMD EPYC)."]}